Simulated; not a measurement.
{"formula": "La5RhBi2", "space_group": "Pnma", "property": "electric field gradients and quadrupole couplings", "method": {"name": "r²SCAN+rVV10", "program": "dft", "known_error": "In our tests on 74 crystals, none a known magnet or with a U, 83 quadrupole couplings lay typically 10% from the measured ones, but small ones can be far off, and in four salts with nearly degenerate d orbitals Fe's Mössbauer splittings were mostly 1.6 to 3 times too large."}, "notes": ["The gradients are for atoms at rest. Vzz is the tensor's principal value of largest size. A coupling is the size of eQVzz/h, for the isotope's tabulated quadrupole moment Q (Stone, IAEA, INDC(NDS)-0833, 2021, and for Bi arXiv:2503.19488). A site's number counts its element's sites in the structure's order. The gradients are calculated with harder PAW data than usual, which can change the gradients at elements other than Bi by about a tenth.", "Spin–orbit coupling is left out, which can move the gradients at and beside Bi. In our tests it moved some heavy elements' by next to nothing, and Bi's in Bi₂Se₃ by over half."], "caution": "Some of these results are doubtful; see the notes after them.", "values": {"sites": {"La1": {"Vzz_1e21_V_per_m2": 11.7, "asymmetry": 0.63, "isotope": "139La", "quadrupole_coupling_size_MHz": 58.5, "highest_NQR_line_MHz": 12.0}, "La2": {"Vzz_1e21_V_per_m2": 3.76, "asymmetry": 0.76, "isotope": "139La", "quadrupole_coupling_size_MHz": 18.7, "highest_NQR_line_MHz": 3.77}, "La3": {"Vzz_1e21_V_per_m2": 6.26, "asymmetry": 0.05, "isotope": "139La", "quadrupole_coupling_size_MHz": 31.2, "highest_NQR_line_MHz": 6.68}, "La4": {"Vzz_1e21_V_per_m2": -5.21, "asymmetry": 0.31, "isotope": "139La", "quadrupole_coupling_size_MHz": 26.0, "highest_NQR_line_MHz": 5.51}, "Rh": {"Vzz_1e21_V_per_m2": -7.12, "asymmetry": 0.44}, "Bi": {"Vzz_1e21_V_per_m2": -12.8, "asymmetry": 0.28, "Vzz_axis": "at 45° to its shortest bond (to La)", "isotope": "209Bi", "quadrupole_coupling_size_MHz": 131, "highest_NQR_line_MHz": 21.6}}}, "structure": {"cell": {"a": 12.981, "b": 9.317, "c": 8.446}, "sites": [["La", "4c", 0.0036, 0.25, 0.046], ["La", "4c", 0.1954, 0.25, 0.6201], ["La", "4c", 0.2994, 0.25, 0.1456], ["La", "8d", 0.0626, 0.5396, 0.3128], ["Rh", "4c", 0.0121, 0.25, 0.43], ["Bi", "8d", 0.1743, 0.0067, 0.9207]], "relaxed_in": "r²SCAN+rVV10", "starting_structure": "a calculated one from the Alexandria database"}, "ground_state": {"method": "r²SCAN+rVV10", "program": "dft", "energy_above_hull_meV_per_atom": 0, "magnetic_order": "ferromagnetic", "kind_of_order_is_decided_in_this_method": false}, "notes_on_the_results": {"notes": ["The run for the nuclei lost most of the crystal's weak moments, so its values aren't those of the magnetic state.", "By Löwdin's projections, Bi's p orbital along the axis of Vzz holds 1.27 electrons, and the two across it 1.26 each on average. These counts move charge from anions to cations, so they compare only between sites with like neighbours, and to about 0.03 electron. In our tests an imbalance of under 0.2 electron followed the gradient poorly.", "At La1, La2, La3, La4 and Rh, a coarser mesh of k-points may change the gradient by up to a quarter, or by 0.04 × 10²¹ V/m² where it is small.", "The remaining notes are on the crystal's structure and ground state.", "The magnetic order is undecided, since a rougher run with opposed spins, which are slight within the atomic spheres, ended near or below parallel spins and wasn't followed up. DFT often gives a metal weak moments that the real one lacks, so this one's may not be real."]}, "run_times": {"this_property": ["r²SCAN+rVV10 single point with electric field gradients, 2 runs (32 atoms, spin-polarised, 800 eV cutoff): 30 min (72 k-points) and 31 min (96 k-points) on 16 vCPUs (Intel Xeon).", "r²SCAN+rVV10 single point, 2 runs (32 atoms, 96 k-points, spin-polarised): 12 to 14 min each on 16 vCPUs (Intel Xeon).", "Together these used 23 vCPU-hours."]}}